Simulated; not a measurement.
{"formula": "K3SnTe3", "space_group": "P2_1/c", "property": "band gap under pressure", "method": {"name": "r²SCAN+rVV10, from cells of slightly less and more volume with the shape and atoms relaxed, at 0 K", "program": "dft", "known_error": "In our tests of r²SCAN on nine mostly stiff crystals without moments, the gap's dE/d ln V was on average 1.0 eV from the measured one and its dE/dP 7 meV per GPa, though a soft crystal's error per GPa can be many times that."}, "notes": ["The slopes leave out spin–orbit coupling, which can change them.", "The remaining notes are on the crystal's structure and ground state.", "The gap in r²SCAN+rVV10 is typically 20 to 30% too narrow, by our tests."], "caution": "Some of these results are doubtful; see the notes after them.", "values": {"gap_slope_with_pressure_meV_per_GPa": 15.3, "gap_slope_with_log_volume_eV": -0.24, "least_direct_gap_slope_with_log_volume_eV": -0.13, "hydrostatic_bulk_modulus_GPa": 15.6}, "structure": {"cell": {"a": 9.536, "b": 13.579, "c": 9.538, "beta": 116.34}, "sites": [["K", "4e", 0.003, 0.1553, 0.4883], ["K", "4e", 0.2254, 0.0658, 0.2032], ["K", "4e", 0.4407, 0.7179, 0.7979], ["Sn", "4e", 0.3464, 0.0083, 0.876], ["Te", "4e", 0.1685, 0.6341, 0.4262], ["Te", "4e", 0.2415, 0.1957, 0.8798], ["Te", "4e", 0.3553, 0.5266, 0.0964]], "relaxed_in": "r²SCAN+rVV10", "starting_structure": "a measured one from the Crystallography Open Database"}, "ground_state": {"method": "r²SCAN+rVV10", "program": "dft", "energy_above_hull_meV_per_atom": 0, "band_gap_eV": 1.62, "band_gap_with_spin_orbit_eV": 1.54, "magnetic_order": "none"}, "notes_on_the_results": {"notes": ["With 2% less and more volume (steps of 0.02 in ln V), and the shape and atoms relaxed, the pressure changes by +0.33 and −0.29 GPa, which is a bulk modulus of 15.6 GPa. Each 1% of volume changes a by 0.35%, b by 0.37% and c by 0.34%, and the angles too.", "The r²SCAN+rVV10 gap changes by +6 meV when squeezed and by −4 meV when stretched, so dE/d ln V is −0.24 eV and dE/dP is 15.3 meV per GPa.", "The least direct gap changes by +4 meV when squeezed and by −1 meV when stretched, so its dE/d ln V is −0.13 eV and its dE/dP is 8.1 meV per GPa. The two sides differ, so that slope is rough.", "A slope of under 1 eV in the volume is within the method's error, so even its sign is unsure."]}, "run_times": {"this_property": ["r²SCAN+rVV10 relaxation in a fixed cell, 7 runs (28 atoms, 48 k-points): from 95 s (4 steps) to 3.1 min (6 steps) on 16 vCPUs (Intel Xeon), summing to 15 min.", "r²SCAN+rVV10 single point with band energies, 3 runs (28 atoms, 12 k-points, bands at 68 k-points): 66 to 79 s each on 16 vCPUs (Intel Xeon), summing to 3.7 min.", "Together these used 5.1 vCPU-hours."]}}